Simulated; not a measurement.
{"formula": "In4GeS3", "space_group": "I4/mmm", "property": "surface energy and work function", "of": {"face": "(1 0 1)", "termination": "half a plane of InS, with InS at 1.26 Å and InGe at 2.51 Å beneath it as cut"}, "method": {"name": "r²SCAN on a slab", "program": "dft", "known_error": "In our r²SCAN tests, work functions were 0.2 eV too low on average and up to 0.7 (37 faces of 16 crystals), and five elements' mean surface energies within 21% of measurement; compounds' are untested."}, "notes": ["The surface stress is rough: in our test on one face of a metal, it went from 0.8 to 1.9 N/m with the mesh and the thickness.", "The cut leaves half of one plane on each side, and a face that ends in a whole plane can have very different values.", "The cut breaks 14.2 In–S (2.80 to 2.83 Å) and 2.8 In–Ge (2.81 Å) bonds per nm², for the two new faces together.", "The slab is bare and stoichiometric. A learned potential (PET-OMat) chose its cut and starting positions, from which r²SCAN relaxed it. A reconstruction may have been missed, and no other thickness was tried."], "structure": {"cell": {"a": 5.624, "c": 11.201}, "sites": [["In", "4c", 0, 0.5, 0], ["In", "4e", 0, 0, 0.2476], ["Ge", "2a", 0, 0, 0], ["S", "2b", 0, 0, 0.5], ["S", "4d", 0, 0.5, 0.25]], "relaxed_in": "r²SCAN", "starting_structure": "a calculated one from the Alexandria database", "slab": {"atoms": 48, "thickness_A": 15.1, "surface_cell": {"a": 5.62, "b": 12.53, "gamma": 90.0}}}, "values": {"surface_energy_J_per_m2": 0.44, "work_function_eV": 4.35, "tensile_surface_stress_averaged_over_directions_N_per_m": 0.6, "outer_atoms_move_out_from_slab_middle_A": {"In": -0.18, "S": -0.02}}, "ground_state": {"method": "r²SCAN", "program": "dft", "energy_above_hull_meV_per_atom": 102, "magnetic_order": "none"}, "notes_on_the_results": {"notes": ["Another cut of this face gives 0.46 J/m², as the mean of its two sides.", "Another cut of this face gives 0.45 J/m², as the mean of its two sides."]}, "run_times": {"this_property": ["The learned potential PET-OMat, first guess at the structure, which DFT may not use (8 atoms): 13 s on 4 vCPUs (AMD EPYC).", "The learned potential PET-OMat, screening and relaxations of candidate slabs, 3 runs (at most 112 atoms): from 26 s (1 face) to 5.7 min (13 faces) on 16 vCPUs, summing to 7.1 min.", "r²SCAN relaxation in a fixed cell (32 atoms, 28 k-points, cell with vacuum, 6 steps): 44 s on 16 vCPUs (AMD EPYC).", "r²SCAN single point, 3 runs: from 36 s (8 atoms, 1,200 k-points) to 78 s (32 atoms, 50 k-points, cell with vacuum) on 4 vCPUs, summing to 2.8 min.", "r²SCAN single point (8 atoms, 1,200 k-points): 4 s on one H100 GPU.", "r²SCAN relaxation in a fixed cell, 4 runs (cell with vacuum): from 21 s (24 atoms, 49 k-points, 5 steps) to 58 s (48 atoms, 21 k-points, 5 steps) on 16 vCPUs, summing to 3.1 min.", "r²SCAN single point, 5 runs: from 26 s (24 atoms, 100 k-points, cell with vacuum) to 67 s (48 atoms, 50 k-points, cell with vacuum) on 16 vCPUs, summing to 3.8 min.", "Together these used 4.1 vCPU-hours and 4 s of an H100.", "These runs were for 5 cuts of its faces together."]}}